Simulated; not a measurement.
{"what": "The passage of one Sb atom through monolayer 1H-MoS₂ with a vacancy of one Mo and all its six S neighbours.", "series": ["Metals through monolayer 1H-MoS₂ with a vacancy of one Mo and all its six S neighbours (the metal changes)", "Sb through openings in monolayer 1H-MoS₂ (the opening changes)"], "method": "Plane-wave PAW DFT in our DFT code, with a smooth cutoff about 450 eV, Gaussian smearing of 0.01 eV, a dipole correction and a search for lower electronic states at each minimum and top. Structures, and every value that names no other method, are from r²SCAN+rVV10 on Γ alone, at its own lattice constant. The values of HSE06+rVV10, rev-vdW-DF2, RPBE are single points at those structures, and not their own minima or saddles. HSE06's rVV10 has our DFT code's own fitted damping. RPBE has no dispersion. Each value under energies includes the change that r²SCAN+rVV10 gave on a Γ-centred 3×3 k-mesh. The periodic cell is neutral, with one guest, and the sheet free-standing, with no substrate, metal film or field. Energies are static, with no zero-point or thermal terms, and with collinear spin and no spin–orbit coupling.", "search": "The learned potential PET-MAD-S 1.6 proposed the structures: it dropped the atom on up to ten spots of each face (or of one, where they're alike) and put it at 16 random places in the sheet, all within 3.8 Å of the defect's middle. The minima and tops given here were then relaxed in r²SCAN+rVV10, with every atom free and the cell fixed, the tops by a climbing elastic band. The atom was also dropped into the widest channel in r²SCAN+rVV10 itself. The path is the lowest over all those hops, which may be joined through copies by symmetry. Hops that looked far lower than the highest weren't climbed. No path was tried on which the atom stays behind in place of one of the sheet's, so a lower route may exist.", "lab_check": "The barriers are unchecked, as we found no measured one for a metal's passage through a known opening. Against related measurements, mostly on supported sheets or bulk crystals, r²SCAN+rVV10 missed two of our marks. Taking a top under the free atom's energy plus 0.3 eV as passable, it gave 4 of 5 reported outcomes (3 of them inferred with DFT's help), but not the only one that was blocked, Au at bilayer silica. For K on graphene it gave a binding 46% (0.46 eV) stronger, and a height just over 7% lower, than those on graphite, against marks of 25% and 7%. It met our marks on 6 bond lengths in graphene's holes (1.2% off on average; 4 are EXAFS fits of N-doped carbon powders) and on adatoms' sites and magnetism (5 of 6 right, but not Co's site).", "known_errors": "The search can miss a lower path or minimum. A second one, with other random starts and twice the effort, moved 5 of 58 random cases' barriers by over 0.1 eV: one down by 0.4 eV (53%), and four up by 8 to 14%. Another learned potential led DFT to a barrier over 0.1 eV lower in 2 of 27 (by 4 to 5%), and to such a deeper minimum in 1 of 28 (by 7% of its binding). Cells about twice as large moved 10 barriers by 0.05 eV on average (1.5% of their mean, but 45% of the smallest), and their binding energies by up to 7%, though the cases that depend most on the k-mesh weren't among them. In 4 cases VASP, on the same structures, differed by up to 0.02 eV in the barrier (at most 8%) and up to 0.13 eV in the binding energy (29% of that one).", "definitions": "A minimum counts if the guest has pulled none of the sheet's atoms from its place and lies within 4.6 Å of the defect's axis, or else only where no other was found. A landing is the lowest such one that an atom dropped from that side relaxed into, which can lie within the sheet, or at which the proposed paths stopped at over 2.1 Å from the middle on that side, if the way from there has the same top. A barrier is the path's top over that landing, so it leaves out the energy to get away again afterwards. The binding energy is the free atom's and the empty sheet's, less that of the deepest minimum that counts, which needn't lie on the path. A height is over the sheet's middle plane, as that lies about the atom. The solid metal is rhombohedral Sb.", "empty_sheet": {"cell": "Mo26S48", "unstrained_lattice_constant_A": 3.172, "faces_are_alike": true, "widest_straight_channel_radius_to_the_nuclei_A": 3.09, "cell_moment_muB": {"r²SCAN+rVV10": 6.0, "HSE06+rVV10": 6.0, "rev-vdW-DF2": 6.0, "RPBE": 6.0}, "highest_filled_and_lowest_empty_level_from_the_upper_vacuum_eV": {"r²SCAN+rVV10": [-5.71, -5.42], "HSE06+rVV10": [-6.04, -5.33]}, "about": "This is the lowest form that was found from starts near the plain cut. One whose atoms have hopped to other sites could be lower.", "largest_move_as_the_opening_relaxed_A": 0.31}, "free_atom_moment_muB": {"r²SCAN+rVV10": 3.0, "HSE06+rVV10": 3.0, "rev-vdW-DF2": 3.0, "RPBE": 3.0}, "outcome": "From above the atom relaxes as far as it does from below, so no barrier was found on the way in. What holds it back is the depth of its minimum. In r²SCAN+rVV10 the opening holds the atom 6.6 eV more tightly than the perfect sheet does, so getting away costs more than passing.", "energies": {"barrier_from_above_eV": {"r²SCAN+rVV10": 0.0}, "binding_energy_eV": {"r²SCAN+rVV10": 6.92, "HSE06+rVV10": 7.09, "rev-vdW-DF2": 7.15, "RPBE": 6.18}, "deepest_minimum_over_the_solid_metal_eV": {"r²SCAN+rVV10": -4.13}, "deepest_minimum_over_an_adatom_on_the_perfect_sheet_eV": {"r²SCAN+rVV10": -6.64, "HSE06+rVV10": -6.79, "rev-vdW-DF2": -6.65, "RPBE": -6.38}}, "agreement": {"binding_energy": "The 4 functionals span 0.97 eV (14% of r²SCAN+rVV10's value), and agree on the sign."}, "landing_from_above": {"height_A": 0.01, "nearest_neighbours_A": {"Mo": [2.96, 2.96, 2.99, 2.99, 3.01, 3.02]}, "guest_hirshfeld_moment_muB": 0.03, "guest_bader_charge_e": -0.47, "largest_move_of_a_sheet_atom_A": 0.18, "cell_moment_muB": {"r²SCAN+rVV10": 1.0, "HSE06+rVV10": 1.0, "rev-vdW-DF2": 1.0, "RPBE": 1.0}, "highest_filled_and_lowest_empty_level_from_the_upper_vacuum_eV": {"r²SCAN+rVV10": [-5.66, -5.48], "HSE06+rVV10": [-5.88, -5.39]}}, "structures": {"about": "Cartesian positions in Å, from r²SCAN+rVV10, of the guest and of 24 of the sheet's atoms about its way.", "cell": [[14.276, 8.242, 0.0], [-14.276, 8.242, 0.0], [0.0, 0.0, 17.0]], "empty": ["Mo 3.09 -0.19 0.00", "S 4.68 -0.92 1.57", "S 4.68 -0.92 -1.57", "S -2.93 1.67 1.52", "S -2.93 1.67 -1.52", "Mo -1.41 2.75 0.00", "S -1.55 4.52 1.56", "S -1.55 4.52 -1.56", "Mo 1.41 2.75 0.00", "S 2.93 1.67 1.52", "S 2.93 1.67 -1.52", "S 1.55 4.52 1.56", "S 1.55 4.52 -1.56", "Mo -1.73 -2.60 0.00", "S 0.00 -3.36 1.51", "S 0.00 -3.36 -1.51", "Mo 1.73 -2.60 0.00", "S 3.16 -3.60 1.57", "S 3.16 -3.60 -1.57", "S -3.16 -3.60 1.57", "S -3.16 -3.60 -1.57", "S -4.68 -0.92 1.57", "S -4.68 -0.92 -1.56", "Mo -3.09 -0.19 0.00"], "landing_from_above": ["Sb -0.03 -0.01 0.01", "Mo 2.99 -0.06 0.00", "S 4.61 -0.88 1.55", "S 4.61 -0.88 -1.55", "S -2.99 1.72 1.56", "S -2.99 1.72 -1.56", "Mo -1.43 2.63 0.00", "S -1.55 4.44 1.55", "S -1.55 4.44 -1.54", "Mo 1.44 2.62 0.00", "S 3.02 1.74 1.56", "S 3.02 1.74 -1.55", "S 1.54 4.44 1.55", "S 1.54 4.43 -1.54", "Mo -1.57 -2.53 0.00", "S 0.00 -3.45 1.56", "S 0.00 -3.45 -1.56", "Mo 1.56 -2.55 0.00", "S 3.07 -3.56 1.55", "S 3.07 -3.56 -1.54", "S -3.08 -3.55 1.55", "S -3.08 -3.55 -1.55", "S -4.62 -0.89 1.55", "S -4.61 -0.89 -1.55", "Mo -2.98 -0.10 0.00"]}, "run_times": ["relaxation with r²SCAN+rVV10 in our DFT code (3 atoms): 6 s on 8 vCPUs (AMD EPYC).", "starting structures, relaxed by the learned potential PET-MAD-S 1.6 (74 atoms): 49 s on 4 vCPUs (AMD EPYC).", "r²SCAN+rVV10 relaxations in our DFT code, with searches for lower electronic states, 21 runs (74 to 75 atoms): 299 to 1,547 s each on 16 vCPUs (AMD EPYC, Intel Xeon).", "a search for resting places and paths, by the learned potential PET-MAD-S 1.6 (75 atoms): 207 s on 8 vCPUs (AMD EPYC).", "single points in our DFT code, with searches for lower electronic states, by r²SCAN+rVV10, rev-vdW-DF2, RPBE, 3 runs (1 to 75 atoms): 48 to 1,151 s each on 16 vCPUs (AMD EPYC).", "HSE06+rVV10 single point in our DFT code, started from r²SCAN+rVV10's, with searches for lower electronic states, 3 runs (1 to 75 atoms): 15 to 161 s each on one H200.", "r²SCAN+rVV10 relaxation of the solid metal in our DFT code (2 atoms): 16 s on 8 vCPUs (AMD EPYC)."]}